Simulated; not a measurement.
{"formula": "Na6IrO6", "space_group": "R-3", "property": "relaxed structure and formation energy", "method": {"name": "r²SCAN", "program": "dft", "known_error": "On oxides and halides in our tests, it missed measured formation enthalpies by 0.07 eV per atom and volumes by 1% on average. Its competing phases and elements may have used any of our builds. Put on one zero, their energies agreed within 0.13 meV per atom in nine of ten, but about one magnetic run in fifty ended in another state."}, "notes": ["A learned potential took the relaxation's first steps, and DFT finished it. No distortion of lower symmetry was looked for, except any that an order of spins or orbitals brings, so the crystal may be unstable against one.", "The values with spin–orbit coupling rest on a further run, with no atom moved and the spins started along c. All the others leave it out.", "The hull is built from a list of measured and predicted phases of these elements, in the same method. Most of those were relaxed by a learned potential and then loosely by DFT, which in a few left the potential's cell as it was.", "In our tests the cohesive energies of 22 transition metals missed by 0.4 eV per atom on average, and a compound carries its elements' errors in proportion.", "The formation energy is relative to bcc Na, fcc Ir and O₂ molecules.", "Our list of phases has no other structure of this formula, so none was compared.", "Its gap is called direct or indirect in the zone of the magnetic cell, which is twice as large as the crystal's primitive cell and folds its bands.", "With spin–orbit coupling a gap in r²SCAN is usually too narrow, so it needn't be nearer the real one than the gap without.", "The magnetic orders were compared without spin–orbit coupling, which is strong on Ir, and can change which is lowest.", "r²SCAN can choose the wrong magnetic order, or give one to a crystal that really has none."], "caution": "Some of these results are doubtful; see the notes after them.", "structure": {"cell": {"a": 8.842, "c": 7.336}, "sites": [["Na", "18f", 0.0483, 0.2617, 0.6696], ["Ir", "3a", 0, 0, 0], ["O", "18f", 0.0448, 0.1982, 0.1567]], "relaxed_in": "r²SCAN", "before_relaxation": {"source": "a guess, made by putting other elements into another crystal's structure, and relaxing or resizing it with learned potentials", "space_group": "R-3", "cell": {"a": 8.8, "c": 7.394}, "sites": [["Na", "18f", 0.0482, 0.2602, 0.6699], ["Ir", "3a", 0, 0, 0], ["O", "18f", 0.0452, 0.1991, 0.1556]]}}, "values": {"formation_energy_eV_per_atom": -1.448, "energy_above_hull_meV_per_atom": 0, "cohesive_energy_eV_per_atom": 3.8, "band_gap_eV": 1.14, "gap_is_direct": false, "least_direct_gap_eV": 1.18, "density_g_per_cm3": 4.27, "volume_Å3_per_atom": 12.73, "magnetic_order": "antiferromagnetic", "kind_of_order_is_decided_in_this_method": true, "net_moment_μB_per_formula_unit": 0.0, "formation_energy_with_spin_orbit_eV_per_atom": -1.454, "band_gap_with_spin_orbit_eV": 0.94, "dimensions_of_bonding": 3, "is_polar": false, "nearest_neighbours_Å": {"Ir–O": 1.96, "Na–O": 2.25}, "neighbours": {"Na": "5 O at 2.25 to 2.52 Å [distorted NaO₅ square pyramid]", "Ir": "6 O at 1.96 Å [IrO₆ octahedron]", "O": "1 Ir at 1.96 Å and 5 Na at 2.25 to 2.52 Å"}, "shortest_distances_of_other_pairs_Å": {"Na–Na": 2.92, "Na–Ir": 3.19}, "lowest_mixture_of_other_formulas": [{"formula": "Na4IrO5", "space_group": "P-1", "share_of_atoms": 0.769, "formation_energy_eV_per_atom": -1.471, "structure_is_by_analogy": true}, {"formula": "Na2O", "space_group": "Fm-3m", "share_of_atoms": 0.231, "formation_energy_eV_per_atom": -1.356, "structure_is_from": "the Materials Project"}], "energy_above_that_mixture_meV_per_atom": -4}, "notes_on_the_results": {"notes": ["Through its 5 O, Na shares edges with 6 Na and 2 Ir, and corners with 8 Na (Na–O–Na 85 to 165°) and 1 Ir. Through its 6 O, Ir shares edges with 12 Na, and corners with 6 Na.", "The relaxed crystal is itself among the listed phases, one built by analogy with a form of Li₆UO₆.", "Without a U, the gap in r²SCAN of a compound with moments on an open d shell can be several times too narrow."]}, "run_times": {"relaxation_and_ground_state": ["The learned potential PET-MAD, first guess at the structure, which DFT may not use (13 atoms): 9 s on 4 vCPUs (AMD EPYC).", "r²SCAN single point, 4 runs (13 atoms): from 6 s (4×4×4 k-mesh, spin-polarised) to 16 s (128 k-points, spin-polarised, light settings) on 4 vCPUs (AMD EPYC), summing to 46 s.", "r²SCAN single point, 8 runs (spin-polarised): from 6 s (13 atoms, 275 k-points) to 15 s (13 atoms, 432 k-points) on 16 vCPUs, summing to 70 s.", "r²SCAN relaxation (13 atoms, 5×5×5 k-mesh, spin-polarised, 5 steps): 8 s on 16 vCPUs (Intel Xeon).", "r²SCAN single point with band energies, 3 runs (26 atoms, spin-polarised): from 4 s (3×3×3 k-mesh, bands at 8 k-points) to 30 s (162 k-points, bands at 53 k-points) on 16 vCPUs, summing to 48 s.", "r²SCAN+SOC single point with band energies, 2 runs (26 atoms, 3×3×3 k-mesh): 11 s (with a search for the band edges over many further k-points) and 27 s (bands at 8 k-points) on 16 vCPUs.", "Together these used 47 vCPU-minutes."]}}